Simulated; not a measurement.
{"formula": "SrNiTeO6", "space_group": "P312", "property": "Seebeck coefficient against doping and temperature", "of": {"carriers": "electrons"}, "method": {"name": "Boltzmann equation at a constant relaxation time, on r²SCAN+U's bands with spin–orbit coupling", "program": "The DFT code and BoltzTraP2 26.3.1", "known_error": "In our only tests with gaps over 1 eV in r²SCAN, on three oxides and TiCoSb, whose gaps reach 2.2 eV, it fell short of all 14 measured coefficients, typically by a third."}, "notes": ["BoltzTraP2 interpolated the bands from 73 k-points that symmetry leaves distinct, and misses further points near the edges by about 1 meV.", "Each mass is that of one parabolic band with as many electrons and the same conductivity or Seebeck coefficient.", "The values without an axis are for grains of all orientations side by side.", "While one sign of carrier conducts, the coefficient depends on how the relaxation time changes with energy, and not on its length. The second set of values has scattering in proportion to the density of states, which in doped crystals missed measurements by more, nearly always falling short, and sometimes had the wrong sign.", "Doping only moves the Fermi level in the static crystal's bands, which is crude at 10²¹ per cm³. Phonon drag and polarons are left out, and whether the crystal can be so doped or so heated isn't calculated.", "The remaining notes are on the crystal's structure and ground state.", "In a compound of low-spin Fe, Co or Ni without moments, the gap in r²SCAN+U can be too wide as well as too narrow."], "caution": "Some of these results are doubtful; see the notes after them.", "structure": {"cell": {"a": 5.012, "c": 5.459}, "sites": [["Sr", "1a", 0, 0, 0], ["Ni", "1d", "1/3", "2/3", 0.5], ["Te", "1f", "2/3", "1/3", 0.5], ["O", "6l", 0.0079, 0.3811, 0.6956]], "relaxed_in": "r²SCAN+U (U = 2.4 eV on Ni)", "starting_structure": "a calculated one from the Alexandria database"}, "values": {"net_doping_per_cm3": [1e+18, 1e+19, 1e+20, 1e+21], "seebeck_coefficient_microvolt_per_K": {"300 K": [-686, -488, -294, -128], "600 K": [-778, -580, -382, -191], "900 K": [-814, -615, -417, -220]}, "seebeck_coefficient_with_scattering_by_density_of_states_microvolt_per_K": {"300 K": [-609, -411, -220, -63], "600 K": [-715, -517, -320, -140], "900 K": [-772, -574, -376, -186]}, "seebeck_coefficient_by_axis_microvolt_per_K": {"a": {"300 K": [-688, -490, -296, -131], "600 K": [-782, -583, -386, -195], "900 K": [-817, -619, -421, -224]}, "c": {"300 K": [-676, -478, -283, -112], "600 K": [-758, -560, -362, -170], "900 K": [-792, -594, -396, -198]}}, "conductivity_over_relaxation_time_1e18_per_ohm_m_s": {"300 K": [0.0094, 0.094, 0.92, 7.9], "600 K": [0.0069, 0.069, 0.68, 6.2], "900 K": [0.0053, 0.053, 0.53, 4.9]}, "conductivity_over_relaxation_time_by_axis_1e18_per_ohm_m_s": {"a": {"300 K": [0.012, 0.12, 1.1, 9.9], "600 K": [0.0087, 0.087, 0.86, 7.9], "900 K": [0.0068, 0.068, 0.68, 6.4]}, "c": {"300 K": [0.0051, 0.051, 0.5, 4.0], "600 K": [0.0033, 0.033, 0.32, 2.8], "900 K": [0.0023, 0.023, 0.23, 2.0]}}, "undoped_seebeck_coefficient_microvolt_per_K": {"900 K": -427}, "undoped_seebeck_coefficient_with_scattering_by_density_of_states_microvolt_per_K": {"900 K": -678}, "undoped_seebeck_coefficient_by_axis_microvolt_per_K": {"a": {"900 K": -610}, "c": {"900 K": 193}}, "undoped_conductivity_over_relaxation_time_1e18_per_ohm_m_s": {"900 K": 7.8e-05}, "undoped_conductivity_over_relaxation_time_by_axis_1e18_per_ohm_m_s": {"a": {"900 K": 9.1e-05}, "c": {"900 K": 5.3e-05}}, "undoped_carriers_of_each_sign_per_cm3": {"900 K": 1e+16}, "fermi_level_above_the_conduction_band_bottom_eV": {"300 K": [-0.14, -0.08, -0.02, 0.07], "600 K": [-0.35, -0.23, -0.11, 0.03], "900 K": [-0.58, -0.4, -0.22, -0.03]}, "conductivity_mass_in_electron_masses": {"300 K": [3.0, 3.0, 3.1, 3.6], "600 K": [4.1, 4.1, 4.1, 4.5], "900 K": [5.3, 5.3, 5.3, 5.7]}, "seebeck_mass_in_electron_masses": {"300 K": [4.4, 4.4, 4.5, 4.9], "600 K": [4.5, 4.5, 4.5, 4.5], "900 K": [4.0, 4.0, 4.0, 3.8]}, "highest_power_factor_over_relaxation_time_1e10_W_per_m_K2_s": {"300 K": 13, "600 K": 23, "900 K": 24}, "doping_at_that_power_factor_per_cm3": {"300 K": 9e+20, "600 K": 1e+21, "900 K": 1e+21}, "seebeck_coefficient_at_that_power_factor_microvolt_per_K": {"300 K": -137, "600 K": -191, "900 K": -220}, "gap_of_these_bands_eV": 1.91}, "ground_state": {"method": "r²SCAN+U", "program": "dft", "energy_above_hull_meV_per_atom": 5, "magnetic_order": "none"}, "notes_on_the_results": {"notes": ["The bands have a gap of 1.91 eV, against a gap of 1.94 eV without spin–orbit coupling.", "Within 0.3 eV of their bottom, the conduction bands have minima at a point near k = (0.67, −0.33, 0.17) (2 valleys). Here k is in the reciprocal axes of the conventional cell. Valleys with a barrier of under 15 meV between them count as one.", "The undoped values hang on the gap, and the coefficient above all on the assumption that electrons and holes have the same relaxation time. At 900 K they hold only for a perfect crystal, since a real one's defects can outnumber so few carriers. At 900 K the coefficient can be tens of μV/K off, since the sums count no state over 18 kT from the Fermi level. At 300 and 600 K the gap is too wide for the sums to give them.", "The highest power factor is sought among the dopings of 10¹⁷ to 10²¹ per cm³ that give the coefficient the carriers' own sign, and leave the Fermi level within 0.5 eV of the gap. At 600 and 900 K it is still rising at one of those limits."]}, "run_times": {"this_property": ["r²SCAN+U+SOC single point with band energies, 2 runs (9 atoms, 81 k-points): 8 s (bands at 50 k-points) and 13 s (bands at 55 k-points) on 16 vCPUs.", "BoltzTraP2, band interpolation and Boltzmann transport (9 atoms, 20 bands, 73 irreducible k-points): 12 s on 4 vCPUs (AMD EPYC).", "BoltzTraP2, band interpolation and search for valleys (9 atoms, 20 bands, 73 irreducible k-points): 2 s on 4 vCPUs (AMD EPYC).", "Together these used 6.5 vCPU-minutes."]}}